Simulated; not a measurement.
{"formula": "LiAt", "space_group": "P6_3mc", "property": "refractive index and optical absorption", "method": {"name": "r²SCAN+rVV10 by independent particles, moved to HSE06's gap, without excitons, local fields, phonons or spin–orbit coupling", "program": "dft", "known_error": "In our tests on 54 crystals with direct gaps over 1.2 eV, it missed the refractive index measured below the gap by 3% on average, while Abbe numbers were about a quarter too high, and absorption near the edge was often only half the measured."}, "notes": ["The onsets rest on HSE06's gap, which is too narrow in such halides, and leave out excitons, which lower a real edge and so take back part of that error. In our tests on five, that gap lay from 1.5 eV under the measured edge of absorption to 0.3 above it.", "The remaining notes are on the crystal's structure and ground state.", "Nearly all the compounds of At from which the hull is built are copies of like elements' compounds, so a missing competing phase is likelier than usual.", "Spin–orbit coupling, left out unless a result names it, is strong in At. In our r²SCAN tests it raised four astatides' formation energies by 0.2 eV per At atom, lowered KAtF₄'s by as much, and narrowed the astatides' gaps by up to 0.9 eV.", "The gap in r²SCAN+rVV10 is typically 20 to 30% too narrow, by our tests.", "With spin–orbit coupling a gap in r²SCAN+rVV10 is usually too narrow, so it needn't be nearer the real one than the gap without."], "caution": "Some of these results are doubtful; see the notes after them.", "structure": {"cell": {"a": 4.65, "c": 7.561}, "sites": [["Li", "2b", "1/3", "2/3", 0], ["At", "2b", "1/3", "2/3", 0.3765]], "relaxed_in": "r²SCAN+rVV10", "starting_structure": "a guess, made by putting other elements into another crystal's structure, with its cell estimated from like compounds, by learned potentials and a fit to DFT's volumes"}, "values": {"refractive_index_at_long_wavelengths": 1.92, "electronic_permittivity": 3.67, "refractive_index_at_589_nm": 1.98, "refractive_index_at_589_nm_by_polarisation": {"across c": 1.97, "along c": 1.98}, "birefringence_at_long_wavelengths": 0.008, "birefringence_at_589_nm": 0.009, "abbe_number": 21, "onset_of_direct_absorption_at_1_per_μm_eV": 4.13, "onset_above_band_gap_eV": 0.02, "onset_of_direct_absorption_at_10_per_μm_eV": 4.97, "direct_absorption_at_589_nm_per_μm": 0, "efficiency_of_an_ideal_solar_cell_0.5_μm_thick_by_direct_absorption_percent": 0.0}, "ground_state": {"method": "r²SCAN+rVV10", "program": "dft", "energy_above_hull_meV_per_atom": 10, "magnetic_order": "none"}, "notes_on_the_results": {"notes": ["Every transition is moved up by 0.36 eV, which makes the least direct gap 4.11 eV, as in HSE06. That is also its band gap.", "The transition across r²SCAN+rVV10's least direct gap, at Γ, is allowed: its Kane energy 2|p|²/m is 11.50 eV, as a mean over polarisations (11 across c and 12 along c). That is summed over the 3 transitions within about 0.03 eV of the lowest.", "The polarisations' onsets lie close together: their spread, from where one reaches 1 per μm to where all do, is 0.01 eV.", "Up to 11 eV, the mean ε₂, smoothed by 0.1 eV, has peaks of 7.4 at 6.5 eV and 8.9 at 8.0 eV.", "Spin–orbit coupling, which is left out, narrows the least direct gap by 0.99 eV, and may move the onsets by as much. A solar cell's efficiency could be far from this one.", "The remaining notes are on the crystal's structure and ground state.", "The crystal lies 10 meV per atom above another structure of this formula, one built by analogy with a form of LiI, in space group P6_3/mmc."]}, "run_times": {"this_property": ["HSE06 single point with band energies (4 atoms, 48 k-points, bands at 1 k-point): 6 s on 16 vCPUs (Intel Xeon).", "r²SCAN+rVV10 single point with independent-particle optics, 2 runs (4 atoms, 144 k-points): 18 s (1 k-point for the optics, 12 empty bands) and 2.2 min (25 empty bands, k·p interpolation between the k-points) on 4 vCPUs (Intel Xeon).", "Together these used 12 vCPU-minutes."]}}